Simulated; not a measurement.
{"reaction": "PEtCl2 → PCl2 + Et", "what": "Loss of Et from dichloro(ethyl)phosphine as a radical, in the gas", "ligands": {"Et": "ethyl"}, "about": "Each species is calculated as one uncharged molecule in vacuum, in its lowest form found, whatever its form in a real solid, liquid or vapour. Molecules are chosen to fill series, and some have never been made.", "series": ["Loss of Et from MEtCl2 as a radical, in the gas", "Loss of X from PCl2X as a radical, in the gas", "Loss of Et from PEtZ2 as a radical, in the gas"], "method": {"program": "The DFT code, in Gaussian basis sets, with all electrons and scalar relativity (X2C).", "structures": "Shapes, conformers and spins were searched with the learned potential OrbMol-v2. The lowest few of each spin were then relaxed in PBE0-D3(BJ), which also gave the harmonic vibrations. That used x2c-TZVPPall on C and H, and the energies' basis on other atoms.", "energies": "Single points on those structures, each with a search for lower electronic states, in x2c-TZVPPall (quadruple zeta from K on) with added diffuse functions, and with no counterpoise correction. Open shells are unrestricted, and so is a singlet where that lowers it. Each species has the spin that is lowest in ωB97M-V, which is the main method. ωB97M(2) is a double hybrid.", "CCSD(T)": "On restricted Hartree–Fock orbitals, in x2c-TZVPPall, plus MP2's change on going to x2c-QZVPPall with added diffuse functions. Hf to Hg instead have cc-pwCVTZ-PP and cc-pwCVQZ-PP, with core potentials. The valence is correlated, with any shells just under it, and the rest is frozen. It isn't extrapolated to a complete basis.", "thermal_terms": "An ideal gas at 1 bar, of rigid rotors with PBE0-D3(BJ)'s unscaled harmonic vibrations. The entropy of modes under about 100 cm⁻¹ is damped by Grimme's formula. Only one conformer counts, so entropies and free energies of floppy molecules are rough. All the methods share these terms, and the spin–orbit shift.", "charges_and_bond_orders": "Intrinsic charges and spin populations come from the DFT code's own form of intrinsic atomic orbitals, and bond orders are Wiberg–Mayer indices in similar orbitals.", "spin_orbit_coupling": "Only degenerate radicals' first-order lowering is counted, from their PBE0 orbitals, or for a free atom from the DFT code's built-in PBE atom."}, "check_against_measurements": "On 36 measured main-group bond enthalpies (nearly all to H, halogens or alkyls, and none of them to Ga or In), ωB97M-V is off by a mean of 10 kJ/mol (3.1%), and passes the marks that were set beforehand. Its changes between like molecules are 18% off, and 40 of the 40 clear ones have the right sign. The other methods' mean errors are PBE0-D3(BJ) 4.7% on 39, r²SCAN-D4 5.4% on 39, ωB97M(2) 3.3%, CCSD(T) 3.3% on 38. Cases that the two ωB97M functionals were probably fitted to don't count for those.", "check_of_the_search": "Of 139 random reactions that were searched again, with 2.5 times the effort and other random starts, 0 of 263 species and 2 of 32 saddles came out over 4 kJ/mol lower. The largest fall in a barrier was 41 kJ/mol (13%). The reaction enthalpies moved by a mean of 0.1 kJ/mol (0.04%). That leaves out 1 whose repeat hadn't ended.", "products_less_reactants": {"enthalpy_at_298_K_kJ_per_mol": {"ωB97M-V": 289.6, "PBE0-D3(BJ)": 275.4, "r²SCAN-D4": 256.4, "ωB97M(2)": 293.8, "CCSD(T)": 286.1}, "agreement": "The 5 values agree on its sign. They span 37 kJ/mol, or 13% of ωB97M-V's.", "its_parts_kJ_per_mol": {"ωB97M-V electronic energy": 304.5, "spin–orbit shift": 0.0, "PBE0-D3(BJ) zero-point energy": -19.5, "heating to 298 K": 4.6}, "PBE0-D3(BJ)_entropy_at_298_K_J_per_mol_K": 193, "ωB97M-V_Gibbs_energy_at_1_bar_kJ_per_mol": {"298 K": 232, "500 K": 193, "700 K": 154}, "D3(BJ)_dispersion's_part_of_PBE0's_value_kJ_per_mol": 12.6}, "the_broken_bond_in_PBE0-D3(BJ)": {"ligand": "Et", "distances_Å": {"P–C": 1.835}, "bond_order": 0.96, "relaxed_force_constant_N_per_m": 268, "ligand's_intrinsic_charge_e": -0.12, "ligand's_Bader_charge_e": -0.41, "electronic_energy_to_part_the_unrelaxed_fragments_kJ_per_mol": 322, "their_relaxation_afterwards_kJ_per_mol": {"the rest": -2, "the ligand": -30}}, "ceilings_on_the_rate": {"method": "A rough ceiling, as no path was searched: the equilibrium constant, times the rate at which the two products would rejoin if every collision of hard spheres 5 Å across did so, and at most kT/h. A barrier to rejoining, a change of spin or the need to line up makes the real rate lower, perhaps by powers of ten. It's the forward rate alone, in the high-pressure limit, so a small molecule at a reactor's pressure can be far slower, and a surface far faster. The rates aren't checked against measurements, and an error of 10 kJ/mol changes one 8-fold at 300 °C. The methods share their entropies, whose error can be tenfold too, and isn't in the spread.", "200 °C": {"log10_of_the_rate_per_s": {"ωB97M-V": -12.0, "PBE0-D3(BJ)": -10.4, "r²SCAN-D4": -8.3, "ωB97M(2)": -12.4, "CCSD(T)": -11.6}, "spread_across_methods_in_powers_of_ten": 4.1, "in_ωB97M-V": {"set_by": "the products' parting", "ΔH_kJ_per_mol": 289, "log10_of_the_prefactor_of_exp(−ΔH/RT)_per_s": 20.0}}, "300 °C": {"log10_of_the_rate_per_s": {"ωB97M-V": -6.4, "PBE0-D3(BJ)": -5.1, "r²SCAN-D4": -3.4, "ωB97M(2)": -6.8, "CCSD(T)": -6.1}, "spread_across_methods_in_powers_of_ten": 3.4, "in_ωB97M-V": {"set_by": "the products' parting", "ΔH_kJ_per_mol": 289, "log10_of_the_prefactor_of_exp(−ΔH/RT)_per_s": 19.9}}, "400 °C": {"log10_of_the_rate_per_s": {"ωB97M-V": -2.5, "PBE0-D3(BJ)": -1.4, "r²SCAN-D4": 0.0, "ωB97M(2)": -2.9, "CCSD(T)": -2.3}, "spread_across_methods_in_powers_of_ten": 2.9, "in_ωB97M-V": {"set_by": "the products' parting", "ΔH_kJ_per_mol": 288, "log10_of_the_prefactor_of_exp(−ΔH/RT)_per_s": 19.8}}}, "species": [{"species": "PEtCl2", "name": "dichloro(ethyl)phosphine", "formula": "C2H5Cl2P", "spin": "singlet", "starts_relaxed": {"by the learned potential": 24, "by DFT, until clearly higher": 2}, "in_PBE0-D3(BJ)": {"bonds_to_the_centre": [{"ligand": "Et", "count": 1, "distances_Å": {"P–C": 1.835}, "bond_order": 0.96, "relaxed_force_constant_N_per_m": 268, "ligand's_intrinsic_charge_e": -0.12}, {"ligand": "Cl", "count": 2, "distances_Å": {"P–Cl": 2.063}, "bond_order": 0.91, "relaxed_force_constant_N_per_m": 239, "ligand's_intrinsic_charge_e": -0.27}], "angles_degrees": {"C–P–Cl": [100], "Cl–P–Cl": [101]}, "centre's_charge_e": {"intrinsic": 0.66, "Bader": 1.57}, "dipole_moment_D": 2.31, "highest_filled_level_eV": -7.41, "orbital_gap_eV": 6.44, "zero_point_energy_kJ_per_mol": 182.9, "entropy_at_298_K_J_per_mol_K": 350, "strongest_harmonic_infrared_bands_[cm⁻¹,km/mol]": [[493, 109], [513, 33], [641, 25], [730, 22], [3062, 20]], "atoms_Å": "P 0.000 0.000 0.000; C 2.636 -0.812 0.878; C 1.712 -0.587 -0.302; H 2.781 0.109 1.443; H 3.612 -1.155 0.532; H 2.232 -1.565 1.554; H 1.573 -1.505 -0.885; H 2.120 0.159 -0.994; Cl 0.395 1.639 1.190; Cl -0.607 -1.386 1.402"}}, {"species": "PCl2", "name": "phosphorus dichloride", "formula": "Cl2P", "spin": "doublet", "⟨S²⟩_in_ωB97M-V": 0.753, "starts_relaxed": {"by the learned potential": 8, "by DFT, until clearly higher": 3}, "in_PBE0-D3(BJ)": {"bonds_to_the_centre": [{"ligand": "Cl", "count": 2, "distances_Å": {"P–Cl": 2.034}, "bond_order": 1.05, "relaxed_force_constant_N_per_m": 269, "ligand's_intrinsic_charge_e": -0.21}], "angles_degrees": {"Cl–P–Cl": [102]}, "centre's_charge_e": {"intrinsic": 0.42, "Bader": 1.13}, "centre's_intrinsic_spin_population": 0.84, "dipole_moment_D": 0.57, "highest_filled_level_eV": -6.64, "orbital_gap_eV": 3.46, "zero_point_energy_kJ_per_mol": 7.6, "entropy_at_298_K_J_per_mol_K": 287, "strongest_harmonic_infrared_bands_[cm⁻¹,km/mol]": [[207, 1], [524, 145], [534, 38]], "atoms_Å": "P 0.000 0.000 0.000; Cl -0.631 -0.293 1.912; Cl 1.690 -1.129 -0.078"}}, {"species": "Et", "name": "ethyl radical", "formula": "C2H5", "smiles": "[CH2]C", "spin": "doublet", "⟨S²⟩_in_ωB97M-V": 0.753}], "run_times": ["search over shapes, conformers and spins, with the learned potential OrbMol-v2, 3 runs (3 to 10 atoms): 11 to 47 s each on 4 vCPUs (AMD EPYC, Intel Xeon).", "PBE0-D3(BJ) relaxations and vibrations, in the DFT code, 3 runs (3 to 10 atoms): 20 to 90 s each on 4 vCPUs (AMD EPYC).", "single points in four functionals, with PBE0's charges and bond orders, in the DFT code, 3 runs (3 to 10 atoms): 11 to 89 s each on 4 vCPUs (AMD EPYC).", "CCSD(T) in a triple-zeta basis, and MP2 in a quadruple-zeta one, in the DFT code (10 atoms): 25 s on 16 vCPUs (AMD EPYC).", "CCSD(T) in a triple-zeta basis, and MP2 in a quadruple-zeta one, in the DFT code, 2 runs (3 to 7 atoms): 9 s each on 4 vCPUs (AMD EPYC).", "PBE0-D3(BJ) single points of the two unrelaxed fragments, in the DFT code (3 atoms): 8 s on 4 vCPUs (AMD EPYC)."]}